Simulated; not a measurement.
{"formula": "Ni4Pd2Pt", "space_group": "Cmmm", "property": "orbital make-up of the electronic states", "method": {"name": "r²SCAN, with Löwdin's projections of the states", "program": "our DFT code", "known_error": "In our tests on 61 crystals, our DFT code and VASP agreed within 0.05 eV on a centre and 1 point on a share nine times in ten, but another choice of orbitals often changes a share by 10 to 60% of itself, and typically moves a centre by 0.1 eV, or by 0.3 for an early metal's d and 0.7 for a metal's p."}, "notes": ["Our DFT code projects the states on free atoms' orbitals, made orthogonal by Löwdin's method, and our own script averages over energy, so counts and shares are approximate.", "A shell's centre is the mean energy of the middle 80% of its filled states, over all its element's atoms, and its marks are the means around their 10% and 90% points. Its count includes its share of the bonds, so a formally empty shell has one too.", "Energies are from the Fermi level, and states are counted down to −12 eV. A shell may have gaps between its marks, so its centre is a mean and needn't be a level. Weight in a distant band can pull a mark far out, and the centre too.", "Densities of states are of both spins, and are converged to about 5%, except beside narrow peaks and in dips. Those at the Fermi level are averaged over about 0.1 eV, so beside a steep edge they take in its tail.", "The rest of the states lies in shells that aren't named, such as most elements' outer s, or in no orbital, as between the atoms. Most metals' empty p shells aren't projected on, so their neighbours' counts and shares take in part of that weight.", "These states are calculated without spin–orbit coupling, which would split Pt 5d.", "The remaining notes are on the crystal's structure and ground state.", "r²SCAN can give a metal moments that are too large, or that the real one lacks, and can choose the wrong order."], "caution": "The crystal's structure or ground state is in some doubt; see the notes after the results.", "values": {"filled_shells": {"Ni 3d": {"electrons_per_atom": 8.8, "centre_eV": -2.11, "lower_mark_eV": -4.2, "upper_mark_eV": -0.6}, "Pd 4d": {"electrons_per_atom": 9.3, "centre_eV": -2.83, "lower_mark_eV": -4.8, "upper_mark_eV": -0.8}, "Pt 5d": {"electrons_per_atom": 9.0, "centre_eV": -3.67, "lower_mark_eV": -6.1, "upper_mark_eV": -0.9}}, "states_at_the_fermi_level_per_eV_per_atom": 0.86, "mean_states_per_eV_per_atom_in_ranges_from_the_fermi_level": {"−1.5 to 0 eV": 1.91, "−0.3 to 0 eV": 1.13, "0 to 0.3 eV": 0.81, "0 to 1.5 eV": 0.61}, "shares_at_the_fermi_level_percent": {"Ni 3d": 62, "Pd 4d": 19, "Pt 5d": 8, "the rest": 11}, "states_at_the_fermi_level_per_eV_per_atom_of_its_element": {"Ni 3d": 0.93, "Pd 4d": 0.57, "Pt 5d": 0.46}}, "structure": {"cell": {"a": 2.669, "b": 25.282, "c": 2.661}, "sites": [["Ni", "4i", 0, 0.0725, 0], ["Ni", "4j", 0, 0.3675, 0.5], ["Pd", "4i", 0, 0.2031, 0], ["Pt", "2c", 0.5, 0, 0.5]], "relaxed_in": "r²SCAN", "starting_structure": "a calculated one from the Alexandria database"}, "ground_state": {"method": "r²SCAN", "program": "our DFT code", "energy_above_hull_meV_per_atom": 81, "magnetic_order": "ferromagnetic", "kind_of_order_is_decided_in_this_method": false}, "notes_on_the_results": {"notes": ["Within 1.5 eV of the Fermi level the density of states, per eV and atom and averaged over about 0.1 eV, is highest (2.74) at −1.05 eV. Within 1.5 eV of the Fermi level it is lowest (0.27) at the upper end of that range.", "The remaining notes are on the crystal's structure and ground state.", "The magnetic order is undecided, since the lowest states are too close to rank with confidence."]}, "run_times": {"this_property": ["Our DFT code, r²SCAN single point with density of states (7 atoms, 13×13×13 k-mesh, 25×25×25 k-mesh for the density of states, spin-polarised): 3.6 min on 16 vCPUs (Intel Xeon)."]}}